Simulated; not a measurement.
{"formula": "SrCO3", "space_group": "Pnma", "property": "relaxed structure and ground state", "method": {"name": "revPBE+D3", "program": "dft", "in_general": "The crystal is relaxed with density functional theory in a plane-wave PAW code, using revPBE+D3, with spin. That is revPBE, a GGA functional, with the D3(BJ) correction for dispersion forces. DFT starts from a learned potential's guess (PET-MAD or PET-OMat) where that lies near the starting structure, and from the starting structure too where the guess goes far. A few collinear magnetic orders are tried wherever a moment survives, and the relaxation keeps the starting symmetry unless such an order lowers it. All this is at 0 K, for perfectly ordered crystals, without zero-point energy, spin–orbit coupling or a Hubbard U."}, "structure": {"cell": {"a": 6.043, "b": 5.158, "c": 8.463}, "sites": [["Sr", "4c", 0.2431, 0.25, 0.0837], ["C", "4c", 0.0867, 0.25, 0.7407], ["O", "4c", 0.0964, 0.25, 0.5878], ["O", "8d", 0.0876, 0.0322, 0.818]], "relaxed_in": "revPBE+D3", "starting_structure": "a measured one from the Crystallography Open Database", "before_relaxation": {"space_group": "Pnma", "cell": {"a": 6.02, "b": 5.093, "c": 8.376}, "sites": [["Sr", "4c", 0.2417, 0.25, 0.0841], ["C", "4c", 0.08, 0.25, 0.742], ["O", "4c", 0.095, 0.25, 0.587], ["O", "8d", 0.088, 0.031, 0.819]]}}, "values": {"volume_Å3_per_atom": 13.19, "density_g_per_cm3": 3.72, "formation_energy_eV_per_atom": -2.293, "band_gap_eV": 4.59, "least_direct_gap_eV": 4.6, "magnetic_order": "none"}, "measured": ["Measured at an unlisted temperature: a = 6.020 Å, b = 5.093 Å and c = 8.376 Å (Pannhorst and Löhn, Zeitschrift für Kristallographie 131, 455, 1970; COD 9008198). The relaxed volume is 2.7% larger. In the measured cell, the relaxed fractional coordinates put every atom within 0.05 Å of its measured place."], "notes_on_the_results": {"notes": ["Relaxed SrCO₃: space group Pnma, 20 atoms in the primitive cell, 13.19 Å³ per atom, 3.72 g/cm³", "Neighbours: Sr has 9 O at 2.58 to 2.76 Å. C has 3 O at 1.30 Å. O1 has 1 C at 1.30 Å and 3 Sr (1 at 2.58 and 2 at 2.76 Å). O2 has 1 C at 1.30 Å and 3 Sr (1 at 2.61, 1 at 2.66 and 1 at 2.68 Å). The shortest Sr–C distance is 3.05 Å.", "Formation energy: −2.293 eV per atom, from fcc Sr (space group Fm-3m), graphite (space group P6_3/mmc) and O₂ molecules.", "Magnetism: no moments survive from a start with parallel spins.", "Band gap (revPBE+D3): 4.59 eV, indirect, from the zone-boundary point k = (0.5, 0, 0) to Γ. The least direct gap is 4.60 eV, at Γ. Here k is in the reciprocal axes of the conventional cell."]}, "run_times": {"this_calculation": ["revPBE+D3 single point, 2 runs (20 atoms): 6 s (150 k-points) and 26 s (36 k-points, spin-polarised) on 4 vCPUs.", "revPBE+D3 relaxation (20 atoms, 36 k-points, 7 steps): 58 s on 4 vCPUs (Intel Xeon).", "revPBE+D3 single point with band energies (20 atoms, 36 k-points, bands at 71 k-points): 15 s on 16 vCPUs (Intel Xeon).", "revPBE+D3 single point with band energies (20 atoms, 36 k-points, bands at 15 k-points): 4 s on 4 vCPUs (AMD EPYC).", "s-dftd3, D3 dispersion energies at several volumes (20 atoms): 1 s on 4 vCPUs (Intel Xeon).", "Together these used 10 vCPU-minutes."]}}